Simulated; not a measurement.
{"formula": "Mo3O4(PO4)3", "space_group": "P-1", "property": "orbital make-up of the electronic states", "method": {"name": "r²SCAN+U (U = 2.7 eV on Mo), with Löwdin's projections of the states", "program": "our DFT code", "known_error": "In our tests on eleven compounds of Cr to Ni, VASP's U, which acts on other orbitals than our DFT code's, gave the d states 1 to 9 points more of the valence edge, in one made the lowest empty state another band's, and moved the d states' centre up by up to 0.4 eV and the anion's p down by up to 0.6 in the five where those were compared, while another choice of orbitals often changes a share by 10 to 60% of itself."}, "notes": ["Our DFT code projects the states on free atoms' orbitals, made orthogonal by Löwdin's method, and our own script averages over energy, so counts and shares are approximate.", "A shell's centre is the mean energy of the middle 80% of its filled states, over all its element's atoms, and its marks are the means around their 10% and 90% points. Its count includes its share of the bonds, so a formally empty shell has one too.", "What a shell has below the lowest energy that is counted, as in the 2s bands of N, O and F, is left out, so its count can be short.", "Energies are from the valence-band top, and states are counted down to −12 eV. A shell may have gaps between its marks, so its centre is a mean and needn't be a level. Weight in a distant band can pull a mark far out, and the centre too.", "The U lowers the filled states of the shell that it acts on and raises the empty ones, so these figures depend on its size.", "The shares of the highest filled and the lowest empty state are means over any states that are degenerate with them. Those within 0.3 eV can differ, since a flatter band nearby can outweigh that state.", "The rest of the states lies in shells that aren't named, such as most elements' outer s, or in no orbital, as between the atoms. Most metals' empty p shells aren't projected on, so their neighbours' counts and shares take in part of that weight.", "The remaining notes are on the crystal's structure and ground state.", "The gap in r²SCAN+U may be too narrow, but a U on Mo or W can also open a gap in a crystal that is really a metal.", "r²SCAN+U can choose the wrong magnetic order, or give one to a crystal that really has none.", "A U can give moments to a compound with one d electron that really has none, as it does the metal SrVO₃, and VO₂, whose ions really pair."], "caution": "The crystal's structure or ground state is in some doubt; see the notes after the results.", "values": {"filled_shells": {"Mo 4d": {"electrons_per_atom": 3.4, "centre_eV": -5.5, "lower_mark_eV": -8.4, "upper_mark_eV": -2.7}, "P 3p": {"electrons_per_atom": 1.0, "centre_eV": -6.65, "lower_mark_eV": -8.4, "upper_mark_eV": -3.6}, "O 2p": {"electrons_per_atom": 4.8, "centre_eV": -4.26, "lower_mark_eV": -7.8, "upper_mark_eV": -2.1}}, "shares_within_0.3_eV_of_the_valence_band_top_percent": {"Mo 4d": 48, "O 2p": 46, "P 3p": 2, "the rest": 3}, "shares_within_0.3_eV_of_the_conduction_band_bottom_percent": {"Mo 4d": 65, "O 2p": 28, "P 3p": 2, "the rest": 5}, "shares_of_the_highest_filled_state_percent": {"O 2p": 51, "Mo 4d": 45, "P 3p": 1, "the rest": 3}, "shares_of_the_lowest_empty_state_percent": {"Mo 4d": 65, "O 2p": 27, "P 3p": 3, "the rest": 5}, "other_spins_edge_below_the_valence_band_top_eV": 1.34, "other_spins_edge_above_the_conduction_band_bottom_eV": 0.08, "top_and_bottom_have_opposite_spins": false}, "structure": {"cell": {"a": 6.468, "b": 7.778, "c": 12.512, "alpha": 79.87, "beta": 77.28, "gamma": 81.47}, "sites": [["Mo", "2i", 0.0321, 0.1901, 0.1566], ["Mo", "2i", 0.1963, 0.2066, 0.5312], ["Mo", "2i", 0.4046, 0.7457, 0.1621], ["P", "2i", 0.048, 0.4888, 0.3165], ["P", "2i", 0.3131, 0.8478, 0.425], ["P", "2i", 0.4414, 0.8505, 0.8889], ["O", "2i", 0.0354, 0.6448, 0.7369], ["O", "2i", 0.0628, 0.2854, 0.025], ["O", "2i", 0.1196, 0.7536, 0.4797], ["O", "2i", 0.1307, 0.9704, 0.155], ["O", "2i", 0.1441, 0.3973, 0.6291], ["O", "2i", 0.175, 0.6091, 0.2156], ["O", "2i", 0.1553, 0.036, 0.6327], ["O", "2i", 0.2001, 0.4035, 0.3909], ["O", "2i", 0.2746, 0.8278, 0.824], ["O", "2i", 0.2659, 0.0471, 0.4096], ["O", "2i", 0.3396, 0.2281, 0.1646], ["O", "2i", 0.3749, 0.7575, 0.0089], ["O", "2i", 0.3905, 0.7975, 0.305], ["O", "2i", 0.3904, 0.4105, 0.8419], ["O", "2i", 0.4347, 0.0481, 0.8938], ["O", "2i", 0.4912, 0.7799, 0.4882]], "relaxed_in": "r²SCAN+U (U = 2.7 eV on Mo)", "starting_structure": "a calculated one from the Materials Project"}, "ground_state": {"method": "r²SCAN+U", "program": "our DFT code", "energy_above_hull_meV_per_atom": 15, "magnetic_order": "ferromagnetic", "kind_of_order_is_decided_in_this_method": false}, "notes_on_the_results": {"notes": ["The remaining notes are on the crystal's structure and ground state.", "The magnetic order is undecided, since the lowest states are too close to rank with confidence.", "The gap depends on the order: in r²SCAN+U and on the same k-points, another state, with opposed spins and no net moment, has a gap that is 0.14 eV wider.", "The electrons with a U may settle in several states, and this is the lowest that a search found in this cell."]}, "run_times": {"this_property": ["Our DFT code, r²SCAN+U single point with density of states (44 atoms, 60 k-points, 360-point k-mesh for the density of states, spin-polarised): 7.4 min on 16 vCPUs (AMD EPYC)."]}}